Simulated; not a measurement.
{"formula": "BaAgAl2", "space_group": "R-3m", "property": "electric field gradients and quadrupole couplings", "method": {"name": "r²SCAN", "program": "dft", "known_error": "In our tests on 74 crystals, none a known magnet or with a U, 83 quadrupole couplings lay typically 10% from the measured ones, but small ones can be far off, and in four salts with nearly degenerate d orbitals Fe's Mössbauer splittings were mostly 1.6 to 3 times too large."}, "notes": ["The gradients are for atoms at rest. Vzz is the tensor's principal value of largest size. A coupling is the size of eQVzz/h, for the isotope's tabulated quadrupole moment Q (Stone, IAEA, INDC(NDS)-0833, 2021).", "The gradients are those of the magnetic state, whose order, uneven filling of the orbitals or slight distortion can give a site a gradient or an asymmetry that the structure's symmetry forbids. Where it makes a site's atoms differ, the largest is given. An NQR line leaves out the hyperfine field of that order, which would split it."], "caution": "Some of these results are doubtful; see the notes after them.", "values": {"sites": {"Ba": {"Vzz_1e21_V_per_m2": -6.16, "asymmetry": 0.0, "isotope": "137Ba", "quadrupole_coupling_size_MHz": 35.1, "highest_NQR_line_MHz": 17.6}, "Ag": {"Vzz_1e21_V_per_m2": 7.49, "asymmetry": 0.0}, "Al": {"Vzz_1e21_V_per_m2": 1.37, "asymmetry": 0.0, "Vzz_axis": "along c", "isotope": "27Al", "quadrupole_coupling_size_MHz": 4.87, "highest_NQR_line_MHz": 1.46}}}, "structure": {"cell": {"a": 4.484, "c": 18.632}, "sites": [["Ba", "3a", 0, 0, 0], ["Ag", "3b", 0, 0, 0.5], ["Al", "6c", 0, 0, 0.1976]], "relaxed_in": "r²SCAN", "starting_structure": "a calculated one from the Alexandria database"}, "ground_state": {"method": "r²SCAN", "program": "dft", "energy_above_hull_meV_per_atom": 62, "magnetic_order": "ferromagnetic"}, "notes_on_the_results": {"notes": ["By Löwdin's projections, Al's p orbital along the axis of Vzz holds 0.79 electrons, and the two across it 0.81 each on average. These counts move charge from anions to cations, so they compare only between sites with like neighbours, and to about 0.03 electron. In our tests an imbalance of under 0.2 electron followed the gradient poorly.", "At Ba and Ag, a coarser mesh of k-points may change the gradient by up to a quarter, or by 0.04 × 10²¹ V/m² where it is small.", "The remaining notes are on the crystal's structure and ground state.", "DFT often gives a metal weak moments that the real one lacks, so this one's may not be real."]}, "run_times": {"this_property": ["r²SCAN single point with electric field gradients, 2 runs (4 atoms, spin-polarised): 54 s (4,000 k-points) and 88 s (10,584 k-points) on 16 vCPUs (Intel Xeon).", "r²SCAN single point (4 atoms, 2,646 k-points, spin-polarised): 33 s on 16 vCPUs (Intel Xeon).", "Together these used 47 vCPU-minutes."]}}